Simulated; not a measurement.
{"formula": "NiS2", "space_group": "Pnnm", "property": "band gap and magnetic moments under pressure", "method": {"name": "r²SCAN, from cells of slightly less and more volume with the shape and atoms relaxed, at 0 K", "program": "dft", "known_error": "In our tests of r²SCAN on nine mostly stiff crystals without moments, the gap's dE/d ln V was on average 1.0 eV from the measured one and its dE/dP 7 meV per GPa, though a soft crystal's error per GPa can be many times that, and those tests say nothing of a magnet's slopes."}, "notes": ["The remaining notes are on the crystal's structure and ground state.", "r²SCAN's large moments can open a gap in a chalcogenide or pnictide of Fe, Co or Ni that is really a metal, as FeSe is, though a real gap may also be over twice as wide.", "r²SCAN can choose the wrong magnetic order, or give one to a crystal that really has none."], "caution": "The crystal's structure or ground state is in some doubt; see the notes after the results.", "values": {"gap_slope_with_pressure_meV_per_GPa": -29.5, "gap_slope_with_log_volume_eV": 2.76, "least_direct_gap_slope_with_log_volume_eV": 2.23, "log_moment_slope_with_log_volume": 0.43, "hydrostatic_bulk_modulus_GPa": 93.5}, "measured": ["Measured on NiS2 (vaesite, Pa-3): bulk modulus 109 GPa (linear P-V fit to 4 GPa, static compression).", "Measured on NiS2 (vaesite, Pa-3): bulk modulus 109 GPa (isothermal, linear P-V fit to 4 GPa, static compression)."], "structure": {"cell": {"a": 4.63, "b": 5.686, "c": 3.561}, "sites": [["Ni", "2a", 0, 0, 0], ["S", "4g", 0.1794, 0.3915, 0]], "relaxed_in": "r²SCAN", "starting_structure": "a calculated one from the Alexandria database"}, "ground_state": {"method": "r²SCAN", "program": "dft", "energy_above_hull_meV_per_atom": 8, "band_gap_eV": 0.31, "magnetic_order": "antiferromagnetic"}, "notes_on_the_results": {"notes": ["With 1% less and more volume (steps of 0.01 in ln V), and the shape and atoms relaxed, in the same magnetic order, the pressure changes by +0.96 and −0.91 GPa, which is a bulk modulus of 93.5 GPa. Each 1% of volume changes a by 0.27%, b by 0.32% and c by 0.41%.", "The r²SCAN gap changes by −28 meV when squeezed and by +27 meV when stretched, so dE/d ln V is 2.76 eV and dE/dP is −29.5 meV per GPa.", "The least direct gap changes by −23 meV when squeezed and by +22 meV when stretched, so its dE/d ln V is 2.23 eV and its dE/dP is −23.9 meV per GPa.", "The integral of the spin density's size, which is 0.57 μB per atom, changes by −0.44% when squeezed and by +0.42% when stretched, so d ln m/d ln V is 0.43.", "The remaining notes are on the crystal's structure and ground state.", "The crystal lies 8 meV per atom above another structure of this formula, a measured one (COD 9008392) in space group Pa-3."]}, "run_times": {"this_property": ["r²SCAN relaxation in a fixed cell, 7 runs (12 atoms, 192 k-points, spin-polarised): from 13 s (1 step) to 28 s (4 steps) on 16 vCPUs (AMD EPYC), summing to 2.2 min.", "r²SCAN single point with band energies, 3 runs (12 atoms, 192 k-points, bands at 60 k-points, spin-polarised): 12 to 15 s each on 16 vCPUs, summing to 40 s.", "Together these used 46 vCPU-minutes."]}}